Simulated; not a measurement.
{"formula": "PbLu2Se4", "space_group": "Pnma", "property": "electric field gradients and quadrupole couplings", "method": {"name": "r²SCAN+rVV10", "program": "dft", "known_error": "In our tests on 74 crystals, 83 quadrupole couplings of various elements lay typically 10% from the measured ones, and within 25% four times in five, though small ones can be far off."}, "notes": ["The gradients are for atoms at rest. Vzz is the tensor's principal value of largest size. A coupling is the size of eQVzz/h, for the isotope's tabulated quadrupole moment Q (Stone, IAEA, INDC(NDS)-0833, 2021). A site's number counts its element's sites in the structure's order.", "Spin–orbit coupling is left out, which can move the gradients at and beside Pb and Lu. In our tests it moved some heavy elements' by next to nothing, and Bi's in Bi₂Se₃ by over half.", "We haven't compared a gradient at Pb with measurement, so the known error doesn't cover it.", "The remaining notes are on the crystal's structure and ground state.", "Without spin–orbit coupling, the gap in r²SCAN+rVV10 of a compound of Pb, Bi or Po can be far wider than the real one, as it is in PbTe and Bi₂Te₃.", "With spin–orbit coupling a gap in r²SCAN+rVV10 is usually too narrow, so it needn't be nearer the real one than the gap without."], "caution": "The crystal's structure or ground state is in some doubt; see the notes after the results.", "structure": {"cell": {"a": 12.559, "b": 4.02, "c": 14.563}, "sites": [["Pb", "4c", 0.2536, 0.25, 0.1733], ["Lu", "4c", 0.057, 0.25, 0.3856], ["Lu", "4c", 0.0874, 0.25, 0.9081], ["Se", "4c", 0.0923, 0.25, 0.5729], ["Se", "4c", 0.2979, 0.25, 0.8356], ["Se", "4c", 0.3748, 0.25, 0.5366], ["Se", "4c", 0.4597, 0.25, 0.284]], "relaxed_in": "r²SCAN+rVV10", "starting_structure": "a calculated one from the Materials Project"}, "values": {"sites": {"Pb": {"Vzz_1e21_V_per_m2": -8.04, "asymmetry": 0.41}, "Lu1": {"Vzz_1e21_V_per_m2": -4.02, "asymmetry": 0.44, "Vzz_axis": "towards a neighbouring Se", "isotope": "175Lu", "quadrupole_coupling_size_MHz": 340, "highest_NQR_line_MHz": 71.3}, "Lu2": {"Vzz_1e21_V_per_m2": 3.14, "asymmetry": 0.15, "Vzz_axis": "towards a neighbouring Se", "isotope": "175Lu", "quadrupole_coupling_size_MHz": 265, "highest_NQR_line_MHz": 56.7}, "Se1": {"Vzz_1e21_V_per_m2": -7.26, "asymmetry": 0.17}, "Se2": {"Vzz_1e21_V_per_m2": -5.91, "asymmetry": 0.74}, "Se3": {"Vzz_1e21_V_per_m2": -4.58, "asymmetry": 0.75}, "Se4": {"Vzz_1e21_V_per_m2": 8.54, "asymmetry": 0.68}}}, "ground_state": {"method": "r²SCAN+rVV10", "program": "dft", "energy_above_hull_meV_per_atom": 4, "magnetic_order": "none"}, "notes_on_the_results": {"notes": ["The remaining notes are on the crystal's structure and ground state.", "The ground state's band edges weren't searched for again with spin–orbit coupling, so its gap with that may be too wide."]}, "run_times": {"this_property": ["r²SCAN+rVV10 single point with electric field gradients (28 atoms, 81 k-points): 31 s on 16 vCPUs (AMD EPYC)."]}}